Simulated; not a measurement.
{"formula": "Ba3ZnPtO6", "space_group": "R-3c", "property": "orbital make-up of the electronic states", "method": {"name": "r²SCAN, with Löwdin's projections of the states", "program": "our DFT code", "known_error": "In our tests on 61 crystals, our DFT code and VASP agreed within 0.05 eV on a centre and 1 point on a share nine times in ten, but another choice of orbitals often changes a share by 10 to 60% of itself, and typically moves a centre by 0.1 eV, or by 0.3 for an early metal's d and 0.7 for a metal's p."}, "notes": ["Our DFT code projects the states on free atoms' orbitals, made orthogonal by Löwdin's method, and our own script averages over energy, so counts and shares are approximate.", "A shell's centre is the mean energy of the middle 80% of its filled states, over all its element's atoms, and its marks are the means around their 10% and 90% points. Its count includes its share of the bonds, so a formally empty shell has one too.", "What a shell has below the lowest energy that is counted, as in the 2s bands of N, O and F, is left out, so its count can be short.", "In our tests against measurement (in arXiv:1505.05245 and arXiv:2007.11150), r²SCAN put the d states of Zn and Cd 1.6 to 3.2 eV too high.", "Energies are from the valence-band top, and states are counted down to −12 eV, or −17 for Ba 5p and Zn 3d. A shell may have gaps between its marks, so its centre is a mean and needn't be a level. Weight in a distant band can pull a mark far out, and the centre too.", "The shares of the highest filled and the lowest empty state are means over any states that are degenerate with them. Those within 0.3 eV can differ, since a flatter band nearby can outweigh that state.", "The rest of the states lies in shells that aren't named, such as most elements' outer s, or in no orbital, as between the atoms. Most metals' empty p shells aren't projected on, so their neighbours' counts and shares take in part of that weight.", "The empty d shell of Ba is projected on for the shares, and not for the counts.", "The d shell of Ba is wide enough to take in part of the neighbours' states, so its weight in the filled states can be too high.", "These states are calculated without spin–orbit coupling, which would split Ba 5p and Pt 5d.", "The remaining notes are on the crystal's structure and ground state.", "In our tests on compounds of Rh, Ir, Pd, Pt or Au with oxygen or a halogen, the gap in r²SCAN was typically 30 to 50% narrower than HSE06's, which may itself be too wide.", "With spin–orbit coupling a gap in r²SCAN is usually too narrow, so it needn't be nearer the real one than the gap without."], "structure": {"cell": {"a": 10.118, "c": 11.49}, "sites": [["Ba", "18e", 0.3621, 0, 0.25], ["Zn", "6a", 0, 0, 0.25], ["Pt", "6b", 0, 0, 0], ["O", "36f", 0.0161, 0.1619, 0.3856]], "relaxed_in": "r²SCAN", "starting_structure": "a guess, made by putting other elements into another crystal's structure, and relaxing or resizing it with learned potentials"}, "values": {"filled_shells": {"Ba 5p": {"electrons_per_atom": 5.8, "centre_eV": -11.42, "lower_mark_eV": -11.9, "upper_mark_eV": -10.1}, "Zn 3d": {"electrons_per_atom": 10.0, "centre_eV": -5.23, "lower_mark_eV": -5.6, "upper_mark_eV": -3.7}, "Pt 5d": {"electrons_per_atom": 7.7, "centre_eV": -3.57, "lower_mark_eV": -5.7, "upper_mark_eV": -0.3}, "O 2p": {"electrons_per_atom": 5.2, "centre_eV": -2.54, "lower_mark_eV": -5.3, "upper_mark_eV": -0.8}}, "shares_within_0.3_eV_of_the_valence_band_top_percent": {"O 2p": 56, "Pt 5d": 36, "Ba 5d": 3, "Zn 3d": 2, "the rest": 3}, "shares_within_0.3_eV_of_the_conduction_band_bottom_percent": {"Pt 5d": 42, "O 2p": 38, "Ba 5d": 10, "the rest": 10}, "shares_of_the_highest_filled_state_percent": {"O 2p": 59, "Pt 5d": 34, "Zn 3d": 2, "Ba 5d": 2, "the rest": 3}, "shares_of_the_lowest_empty_state_percent": {"Pt 5d": 43, "O 2p": 35, "Ba 5d": 14, "the rest": 8}}, "ground_state": {"method": "r²SCAN", "program": "our DFT code", "energy_above_hull_meV_per_atom": 0, "magnetic_order": "none"}, "notes_on_the_results": {"notes": ["The highest energy at which Ba 5p holds most of the states is −10.92 eV, and the next band begins 4.50 eV above that."]}, "run_times": {"this_property": ["Our DFT code, r²SCAN single point with density of states, 2 runs (22 atoms, 4×4×4 k-mesh, 8×8×8 k-mesh for the density of states): 25 s each on 16 vCPUs (AMD EPYC).", "Of these, the runs added for the analysis of the shells (methods run: r²SCAN) used 6.7 vCPU-minutes.", "Of these, the runs added for the analysis of the band edges (methods run: r²SCAN) used 6.7 vCPU-minutes.", "A calculation may also rest on runs that weren't added for it."]}}